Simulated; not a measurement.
{"formula": "Cs8I5Br3", "space_group": "R-3m", "property": "Bader charges", "method": {"name": "r²SCAN+rVV10, with Bader's analysis of the density", "program": "our DFT code", "known_error": "In our tests on over 100 crystals, our DFT code's and VASP's mean charges of an element differed by 0.01 e in the median, and by about 0.3 e at most, in perchlorates, where our DFT code's match a calculation with all the electrons."}, "notes": ["A Bader charge is not an oxidation state: in a salt it's usually smaller, and in an alloy it also counts how the atoms share the space.", "Our own script averages the atoms' charges, and gives any maximum of the density on a bond between two like atoms of a non-metal or metalloid to those atoms.", "The values leave out spin–orbit coupling.", "The remaining notes are on the crystal's structure and ground state.", "The gap of a halide in r²SCAN+rVV10 is typically 25 to 35% too narrow, by our tests.", "With spin–orbit coupling a gap in r²SCAN+rVV10 is usually too narrow, so it needn't be nearer the real one than the gap without."], "values": {"mean_charges_e": {"Cs": 0.82, "I": -0.81, "Br": -0.84}, "mean_basin_volumes_Å3": {"Cs": 41.9, "I": 63.1, "Br": 50.3}}, "structure": {"cell": {"a": 10.612, "c": 26.015}, "sites": [["Cs", "6c", 0, 0, 0.2558], ["Cs", "18h", 0.1626, 0.8374, 0.5874], ["I", "3a", 0, 0, 0], ["I", "3b", 0, 0, 0.5], ["I", "9d", 0.5, 0, 0.5], ["Br", "9e", 0.5, 0, 0]], "relaxed_in": "r²SCAN+rVV10", "starting_structure": "a calculated one from the Alexandria database"}, "ground_state": {"method": "r²SCAN+rVV10", "program": "our DFT code", "energy_above_hull_meV_per_atom": 47, "magnetic_order": "none"}, "notes_on_the_results": {"notes": ["The basins leave out 5% of the cell, where the density is under 0.001 electrons per bohr³."]}, "run_times": {"this_property": ["Our DFT code, r²SCAN+rVV10 single point with Bader charges (16 atoms, 4×4×4 k-mesh): 15 s on 16 vCPUs (Intel Xeon)."]}}